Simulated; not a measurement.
{"formula": "LaAuZn2Ga", "space_group": "Imm2", "property": "plasma frequency and Fermi velocity", "method": {"name": "r²SCAN", "program": "The DFT code and BoltzTraP2 26.3.1", "known_error": "In our tests on 28 metals, its plasma frequencies missed the measured ones by 13% in the median and were mostly too high, most of all in the magnets Fe and FeSn, at 1.7 and 2.6 times the measured."}, "notes": ["BoltzTraP2 interpolated the bands from 320 irreducible k-points. The sums over the Fermi surface are at 300 K, without spin–orbit coupling. The plasma frequency is Drude's, unscreened. All electrons are taken to have one mean free path λ, which isn't calculated. Correlations that make electrons heavier are left out."], "values": {"plasma_frequency_eV": 5.12, "rms_fermi_velocity_1e5_m_per_s": 6.04, "resistivity_times_mean_free_path_1e-16_ohm_m2": 12.6, "lowest_plasma_frequency_eV": 5.07, "highest_plasma_frequency_eV": 5.15, "resistivity_times_mean_free_path_along_best_axis_1e-16_ohm_m2": 12.2, "resistivity_times_mean_free_path_along_worst_axis_1e-16_ohm_m2": 12.7}, "structure": {"cell": {"a": 4.424, "b": 4.405, "c": 10.317}, "sites": [["La", "2a", 0, 0, 0], ["Au", "2b", 0, 0.5, 0.2475], ["Zn", "2a", 0, 0, 0.3794], ["Zn", "2b", 0, 0.5, 0.7501], ["Ga", "2a", 0, 0, 0.6173]], "relaxed_in": "r²SCAN", "starting_structure": "a calculated one from the Alexandria database"}, "ground_state": {"method": "r²SCAN", "program": "dft", "energy_above_hull_meV_per_atom": 38, "magnetic_order": "none"}, "notes_on_the_results": {"notes": ["The plasma frequency is 5.15 eV along a, 5.14 along c and 5.07 along b, with a root mean square of 5.12. On their own k-mesh, these sums have 0.55 states per eV and atom at the Fermi level.", "The resistivity times λ is 12.2 × 10⁻¹⁶ Ω m² along a, 12.7 along b and 12.7 along c, with a harmonic mean of 12.6."]}, "run_times": {"this_property": ["r²SCAN single point with band energies, 3 runs (5 atoms, 480 k-points): from 21 s (bands at 152 k-points) to 29 s (bands at 320 k-points) on 4 vCPUs (AMD EPYC), summing to 79 s.", "BoltzTraP2, band interpolation and Boltzmann transport, 2 runs (5 atoms, 4 bands): 9 s (152 irreducible k-points) and 10 s (320 irreducible k-points) on 4 vCPUs (AMD EPYC).", "Together these used 6.5 vCPU-minutes."]}}